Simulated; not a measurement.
{"title": "Electromigration: the electrons' wind on dissolved Ni as it jumps into a vacancy of Ta", "method": "Plane-wave PAW DFT, at 570 eV with a Fermi–Dirac smearing of 0.1 eV and no spin–orbit coupling, in a cell of 64 sites at the cold lattice. r²SCAN relaxed this named jump's ends, from shaken starts, and its path, by a nudged elastic band of five images, and searched its start and top for lower electronic states. Other routes through the crystal weren't searched here. On a spline through that band, and with no further relaxation, 11 images (half of them by symmetry) gave self-consistent Hamiltonians on 5×5×5 k-points, which the program projected on s, p and d orbitals on 2×2×2. The highest energy is that of a parabola through the top three. The wind is from our own script, and not from that program. It sets each Hamiltonian into the infinite crystal, solves for the scattered waves at the Fermi level (broadened by 0.06 eV) to all orders, fills them as a current would with one relaxation time for all, and sums their work on the atom and its yielding neighbours. Between images it interpolates the Hamiltonians by a cubic, and takes more points of that wherever the force peaks. PBEsol, RPBE and LAK take the same path, scaled to each one's own volume of the crystal, and start from the same spin state. This is a jump in the bulk, whereas atoms in a thin line mostly move along its boundaries and faces. LAK's energies aren't given.", "our tests": "From cells of 64 sites to ones of 108 or 125, r²SCAN's K changed by 1 to 11% for the own atoms of Al, Cu and Mo, by 9 µΩ·cm (over half of a value near zero) for Rh's, and by 40% for Ni in NiAl. From about 100 sites to twice as many, it changed by 7% for that jump and by 4% for one of Al in CuAl2. Twice as many images changed it by 2% or less for Mn in Cu and Nb in Al3Nb, by 3 and 12 µΩ·cm (17% and nearly all, of values near zero) for Ir in IrAl and Rh in RhSi, and by 6 to 48% for Co in Cu, Rh, Ir, W and Co2Si, whose electronic state seems to switch on the way. A band of 11 images changed it by at most 5% in five crooked jumps, and twice the broadening raised Mo's by 11%. On unrelaxed jumps in PBEsol, a rough second route through the program's own linear response gave the force at the top within about 15% in Cu and Al and 35% in Mo. The single relaxation time is untested, and matters most where electrons and holes nearly cancel.", "lab check": "This method missed its lab check. Against 14 firmly measured effective charges times resistivities, nearly all in noble or simple metals, the main method had the wrong sign in 1 (sodium, whose cold cell distorted), and erred by a factor of 1.7 on average, with a wrong sign counted as tenfold. Against 14 less certain ones it had the wrong sign in 4, and the factor was 3.3. In transition metals its sign was wrong in 3 of 4. Most measurements include the direct force, and laboratories differ severalfold. We found none for Ru, Mo, Rh, Ir, W or a compound.", "host": {"formula": "Ta", "structure": "bcc", "space group": "Im-3m (229)", "a, b and c in r²SCAN, Å": [3.305, 3.305, 3.305]}, "jump": {"sites": "from the Ta site to another", "length, Å": 2.86, "in units of a, b and c": [0.5, 0.5, 0.5]}, "result": {"about": "K is the current's work over the whole jump, divided by the jump's length, the charge e and the current density. It's negative where the atom is pushed along the electrons' flow, towards the anode, and K over the metal's resistivity is the wind's part of this jump's effective charge Z*. The field's direct force isn't in it. An element's measured Z* combines all the jumps that carry it through the crystal, and a solute's also has the flow of vacancies around it.", "the wind's coefficient K, in µΩ·cm, for a current along the jump": {"r²SCAN": 71, "PBEsol": 67, "RPBE": 68, "LAK": 48}, "K with the Fermi level 0.05 eV lower and higher, in r²SCAN": [72, 70], "direction": "As calculated, with the current along the jump, the wind pushes it against the electrons' flow in each method, and their range is 36% of their mean. K's real sign may be the opposite, since this method often had the wrong sign against the few, uncertain measurements in transition metals.", "the size of its mean force at 10 MA/cm², in r²SCAN, eV/µm": 0.071, "the highest energy over the start, with no current, eV": {"r²SCAN": 0.97, "PBEsol": 0.96, "RPBE": 0.82}, "rates": {"about": "The common logarithm of (kT/h) exp(−E/kT), per second, for this jump once the vacancy is there, with the highest energy as E. The prefactor is assumed, so it may be a power of ten or two off. In our tests, larger cells changed such barriers by up to 7%, or by up to about 2.5 powers of ten at 105 °C.", "105 °C": {"r²SCAN": -0.0, "PBEsol": 0.1, "RPBE": 2.0}, "400 °C": {"r²SCAN": 5.9, "PBEsol": 6.0, "RPBE": 7.0}}}, "along the path, in r²SCAN": {"the atom's progress along the jump at each image, Å": [-0.14, 0.16, 0.47, 0.79, 1.11, 1.43, 1.75, 2.07, 2.39, 2.7, 3.0], "energy at each image, eV": [0.0, 0.14, 0.48, 0.79, 0.94, 0.97, 0.94, 0.79, 0.48, 0.14, 0.0], "K in each stretch between images, µΩ·cm": [-21, 18, 104, 128, 89, 90, 128, 103, 18, -21], "its nearest atoms in r²SCAN, Å": {"at the start": ["1 Ta at 2.74", "3 Ta at 2.76", "1 Ta at 2.85", "2 Ta at 2.86", "2 Ta at 3.25", "1 Ta at 3.26"], "at the top": ["1 Ta at 2.70", "5 Ta at 2.71"]}, "the whole defect's resistivity, µΩ·cm per at.%": {"by our script, with Ziman's formula, along the jump": {"at the start": 9.45, "at the middle image": 12.1}, "at the start, as a mean over directions": {"by that formula": 9.32, "by the program's own solver, in r²SCAN": 9.08}}}, "series": ["The electrons' wind on dissolved Ni in conductors for wiring", "The electrons' wind on atoms that jump 2.86 Å into a vacancy of Ta"], "structures, in r²SCAN": {"crystal": {"primitive vectors, Å": [[-1.6527, 1.6527, 1.6527], [1.6527, -1.6527, 1.6527], [1.6527, 1.6527, -1.6527]], "atoms, Å": ["Ta 0 0 0"], "supercell, in primitive vectors": [[4, 0, 0], [0, 4, 0], [0, 0, 4]]}, "the jump's two sites, Å": [[0.0, 0.0, 0.0], [1.6527, 1.6527, 1.6527]], "the atom and its nearest at the start, from its first site": ["Ni -0.079 -0.081 -0.08", "Ta -1.662 -1.662 -1.66", "Ta 1.62 -1.617 -1.616", "Ta -1.619 -1.619 1.618", "Ta -1.618 1.619 -1.617", "Ta 1.596 -1.675 1.593", "Ta 1.596 1.593 -1.675", "Ta -1.678 1.594 1.593", "Ta -0.022 -3.332 -0.023", "Ta -0.022 -0.023 -3.331", "Ta -3.334 -0.024 -0.023", "Ta 0.113 3.21 0.112", "Ta 0.111 0.114 3.211", "Ta 3.216 0.112 0.109", "Ta 0 -3.292 -3.29", "Ta -3.292 -0.001 -3.292", "Ta -3.292 -3.293 0.001"], "the atom and its nearest at the top, from its first site": ["Ni 0.826 0.826 0.826", "Ta 1.572 -1.665 1.571", "Ta 0.081 3.317 0.082", "Ta 1.573 1.57 -1.668", "Ta 0.079 0.082 3.32", "Ta -1.67 1.571 1.572", "Ta 3.322 0.082 0.08", "Ta -1.532 1.553 -1.533", "Ta 1.556 -1.532 -1.534", "Ta 3.185 0.099 3.186", "Ta 0.097 3.185 3.187", "Ta -1.539 -1.538 1.56", "Ta 3.192 3.19 0.092", "Ta -1.608 -1.608 -1.606", "Ta 3.26 3.26 3.259", "Ta -0.009 -3.395 -0.007", "Ta 1.661 5.047 1.66", "Ta -3.396 -0.011 -0.01", "Ta -0.008 -0.009 -3.397", "Ta 5.049 1.664 1.663", "Ta 1.661 1.662 5.05"]}, "run_times": ["r²SCAN relaxation of the perfect crystal (1 atoms): 8 s on 8 vCPUs (AMD EPYC).", "r²SCAN relaxations and nudged elastic band in the DFT code, in which at least one calculation stopped for want of memory (63 atoms): 5,509 s on 16 vCPUs (AMD EPYC).", "r²SCAN relaxations and nudged elastic band in the DFT code (63 atoms): 310 s on one H100.", "r²SCAN single points along a jump, with their models in local orbitals, in the DFT code (63 atoms): 1,945 s on 16 vCPUs (Intel Xeon 6975P-C).", "PBEsol stresses of the perfect crystal, for its volume, in the DFT code (1 atoms): 8 s on 8 vCPUs (AMD EPYC).", "PBEsol single points along a jump, with their models in local orbitals, in the DFT code (63 atoms): 1,718 s on 16 vCPUs (Intel Xeon 6975P-C).", "RPBE stresses of the perfect crystal, for its volume, in the DFT code (1 atoms): 8 s on 8 vCPUs (AMD EPYC).", "RPBE single points along a jump, with their models in local orbitals, in the DFT code (63 atoms): 2,483 s on 16 vCPUs (Intel Xeon 6975P-C).", "LAK stresses of the perfect crystal, for its volume, in the DFT code (1 atoms): 8 s on 8 vCPUs (AMD EPYC).", "LAK single points along a jump, with their models in local orbitals, in the DFT code (63 atoms): 1,414 s on 16 vCPUs (AMD EPYC).", "r²SCAN residual resistivity in the DFT code (63 atoms): 237 s on 16 vCPUs (Intel Xeon)."]}